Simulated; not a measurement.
{"formula": "Pt3GaO8", "space_group": "R-3m", "property": "a calculation that gave no result", "of": {"calculation": "the phonons' Boltzmann equation", "settings": {"functional": "r2SCAN", "temperature": 300, "grain": 100}}, "method": {"name": "the phonons' Boltzmann equation, for the crystal as relaxed in r²SCAN+rVV10", "program": "dft"}, "notes": ["The remaining notes are on the crystal's structure and ground state.", "Without a U, r²SCAN+rVV10 can turn an insulating oxide or halide with moments into a metal.", "r²SCAN+rVV10 can give a metal moments that are too large, or that the real one lacks, and can choose the wrong order."], "structure": {"cell": {"a": 6.154, "c": 12.693}, "sites": [["Pt", "9d", 0.5, 0, 0.5], ["Ga", "3b", 0, 0, 0.5], ["O", "6c", 0, 0, 0.2421], ["O", "18h", 0.166, 0.834, 0.0934]], "relaxed_in": "r²SCAN+rVV10", "starting_structure": "a calculated one from the Alexandria database"}, "ground_state": {"method": "r²SCAN+rVV10", "program": "dft", "energy_above_hull_meV_per_atom": 134, "magnetic_order": "ferromagnetic", "kind_of_order_is_decided_in_this_method": false}, "notes_on_the_results": {"notes": ["The conductivity isn't settled, since in 1 of the first 2 pairs of displaced supercells the electrons settled with other magnetic moments than the crystal's at rest. The supercells have other k-points and another smearing than the ground state, which can change a metal's moments too.", "The remaining notes are on the crystal's structure and ground state.", "The crystal's relaxation began in space group C2/m with 12 atoms in the primitive cell, and ended within 0.03 Å of the higher symmetry of space group R-3m.", "The ground state's Fermi level lies about 0.2 eV below a gap of about 2.0 eV, with 1 hole between them for every 12 atoms."]}, "run_times": {"this_calculation": ["Drawing of randomly displaced supercells: 2 s on 4 vCPUs (AMD EPYC).", "r²SCAN+rVV10 single point, 4 runs (spin-polarised): from 23 s (36 atoms, 36 k-points) to 70 s (60 atoms, 25 k-points) on 16 vCPUs (AMD EPYC), summing to 2.6 min.", "Together these used 42 vCPU-minutes."]}}